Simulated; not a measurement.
{"formula": "TiRh8Sn2", "space_group": "Immm", "property": "orbital make-up of the electronic states", "method": {"name": "r²SCAN, with Löwdin's projections of the states", "program": "our DFT code", "known_error": "In our tests on 61 crystals, our DFT code and VASP agreed within 0.05 eV on a centre and 1 point on a share nine times in ten, but another choice of orbitals often changes a share by 10 to 60% of itself, and typically moves a centre by 0.1 eV, or by 0.3 for an early metal's d and 0.7 for a metal's p."}, "notes": ["Our DFT code projects the states on free atoms' orbitals, made orthogonal by Löwdin's method, and our own script averages over energy, so counts and shares are approximate.", "A shell's centre is the mean energy of the middle 80% of its filled states, over all its element's atoms, and its marks are the means around their 10% and 90% points. Its count includes its share of the bonds, so a formally empty shell has one too.", "Energies are from the Fermi level, and states are counted down to −12 eV, or −17 for Ti 3d, Sn 5s and Sn 5p. A shell may have gaps between its marks, so its centre is a mean and needn't be a level. Weight in a distant band can pull a mark far out, and the centre too.", "Densities of states are of both spins, and are converged to about 5%, except beside narrow peaks and in dips. Those at the Fermi level are averaged over about 0.1 eV, so beside a steep edge they take in its tail.", "The rest of the states lies in shells that aren't named, such as most elements' outer s, or in no orbital, as between the atoms. Most metals' empty p shells aren't projected on, so their neighbours' counts and shares take in part of that weight.", "These states are calculated without spin–orbit coupling, which would split Sn 5p."], "values": {"filled_shells": {"Ti 3d": {"electrons_per_atom": 2.7, "centre_eV": -2.5, "lower_mark_eV": -4.8, "upper_mark_eV": -0.7}, "Rh 4d": {"electrons_per_atom": 8.3, "centre_eV": -2.62, "lower_mark_eV": -4.8, "upper_mark_eV": -0.7}, "Sn 5s": {"electrons_per_atom": 1.4, "centre_eV": -7.96, "lower_mark_eV": -9.4, "upper_mark_eV": -2.5}, "Sn 5p": {"electrons_per_atom": 2.5, "centre_eV": -3.72, "lower_mark_eV": -5.7, "upper_mark_eV": -0.9}}, "states_at_the_fermi_level_per_eV_per_atom": 0.5, "mean_states_per_eV_per_atom_in_ranges_from_the_fermi_level": {"−1.5 to 0 eV": 1.35, "−0.3 to 0 eV": 0.79, "0 to 0.3 eV": 0.47, "0 to 1.5 eV": 0.61}, "shares_at_the_fermi_level_percent": {"Rh 4d": 79, "Sn 5p": 7, "Ti 3d": 5, "Sn 5s": 1, "the rest": 9}, "states_at_the_fermi_level_per_eV_per_atom_of_its_element": {"Ti 3d": 0.29, "Rh 4d": 0.54, "Sn 5s": 0.028, "Sn 5p": 0.18}}, "structure": {"cell": {"a": 3.849, "b": 7.637, "c": 11.718}, "sites": [["Ti", "2a", 0, 0, 0], ["Rh", "4h", 0, 0.2674, 0.5], ["Rh", "4j", 0.5, 0, 0.1659], ["Rh", "8l", 0, 0.2418, 0.1689], ["Sn", "4i", 0, 0, 0.3486]], "relaxed_in": "r²SCAN", "starting_structure": "a calculated one from the Alexandria database"}, "ground_state": {"method": "r²SCAN", "program": "our DFT code", "energy_above_hull_meV_per_atom": 79, "magnetic_order": "none"}, "notes_on_the_results": {"notes": ["Within 1.5 eV of the Fermi level the density of states, per eV and atom and averaged over about 0.1 eV, is highest (1.77) at −0.95 eV. Within 1.5 eV of the Fermi level it is lowest (0.31) at +1.30 eV."]}, "run_times": {"this_property": ["Our DFT code, r²SCAN single point with density of states (11 atoms, 10×10×10 k-mesh, 19×19×19 k-mesh for the density of states): 2.1 min on 16 vCPUs (Intel Xeon)."]}}